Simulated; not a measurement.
{"formula": "MgMn2SnO6", "space_group": "R3", "property": "dielectric response", "method": {"name": "r²SCAN+U (U = 1.7 eV on Mn) finite displacements for the vibrations and the Born charges, by forces and Berry phases, and HSE06 perturbation theory for the electronic permittivity, at 0 K, in its magnetic order", "program": "dft", "known_error": "In our tests of this method on magnetic insulators in which HSE06 gave a value, most of them with a U, the electronic permittivity was typically 5% from the measured one (12 crystals, whose mean errors reached 10%), and the static one typically 7% (15, many measured at room temperature, whose mean errors reached 21%)."}, "notes": ["Perturbation theory here doesn't take r²SCAN with spin, so the electronic permittivity is HSE06's, on the same structure.", "The indices and the reflectance, at normal incidence, hold well below the gap and above the vibrations, and the polarisability is by Clausius and Mossotti's relation. A single permittivity is a mean over directions, and the single index and the reflectance follow from the mean electronic permittivity. The principal indices are listed lowest first, and the birefringence is their spread.", "Tensors have x along a and y in the plane of a and b, and a Born tensor is that of the atom at its site's listed position, with a row for each direction of the field. An element's sites are numbered in the structure's order.", "The listed frequencies are harmonic, at Γ and transverse, with each degenerate set given once. Stability away from Γ wasn't calculated.", "The static permittivity is for a cell that keeps its shape, so it leaves out any part from a piezoelectric strain.", "The values leave out spin–orbit coupling.", "The remaining notes are on the crystal's structure and ground state.", "In our tests on oxides, the gap in r²SCAN with a U missed measured ones by 0.5 eV on average, and was about as often too wide as too narrow.", "r²SCAN+U can choose the wrong magnetic order, or give one to a crystal that really has none."], "caution": "Some of these results are doubtful; see the notes after them.", "structure": {"cell": {"a": 5.167, "c": 14.057}, "sites": [["Mg", "3a", 0, 0, 0], ["Mn", "3a", 0, 0, 0.2036], ["Mn", "3a", 0, 0, 0.7166], ["Sn", "3a", 0, 0, 0.5102], ["O", "9b", 0.0053, 0.2922, 0.1134], ["O", "9b", 0.0338, 0.6954, 0.2724]], "relaxed_in": "r²SCAN+U (U = 1.7 eV on Mn)", "starting_structure": "a calculated one from the Alexandria database"}, "values": {"static_permittivity": 14.2, "electronic_permittivity": 5.94, "ionic_permittivity": 8.31, "refractive_index": 2.44, "principal_refractive_indices": [2.364, 2.474, 2.474], "birefringence": 0.11, "reflectance_below_the_gap": 0.175, "electronic_polarisability_Å3_per_formula_unit": 16.1, "static_permittivity_tensor": [[14.2, 0, 0], [0, 14.2, 0], [0, 0, 14.3]], "electronic_permittivity_tensor": [[6.12, 0, 0], [0, 6.12, 0], [0, 0, 5.59]], "born_charges_e": [{"site": "Mg", "mean": 2.29, "tensor": [[2.05, -0.13, 0], [0.13, 2.05, 0], [0, 0, 2.78]]}, {"site": "Mn1", "mean": 3.46, "tensor": [[3.79, -1.01, 0], [1.01, 3.79, 0], [0, 0, 2.81]]}, {"site": "Mn2", "mean": 2.78, "tensor": [[2.74, -0.32, 0], [0.32, 2.74, 0], [0, 0, 2.86]]}, {"site": "Sn", "mean": 3.86, "tensor": [[4.59, -0.03, 0], [0.03, 4.59, 0], [0, 0, 2.4]]}, {"site": "O1", "mean": -2.12, "tensor": [[-1.67, 0.79, -0.76], [0.08, -2.67, 0.33], [-0.53, 0.57, -2.01]]}, {"site": "O2", "mean": -2.01, "tensor": [[-2.09, 0.85, -0.16], [0.57, -2.34, 0.3], [-0.12, 0.89, -1.6]]}], "infrared_active_frequencies_cm-1": [157, 207, 228, 256, 289, 298, 330, 365, 371, 398, 432, 484, 487, 504, 513, 547, 617, 627], "permittivity_that_each_adds": [0.83, 0.35, 0.16, 0.63, 1.04, 0.33, 1.11, 0.19, 0.13, 0.01, 0.44, 2.3, 0.12, 0.02, 0.62, 0.01, 0.02, 0.0], "other_optical_frequencies_cm-1": [], "highest_polar_longitudinal_frequency_cm-1": 651}, "ground_state": {"method": "r²SCAN+U", "program": "dft", "energy_above_hull_meV_per_atom": 53, "magnetic_order": "ferromagnetic"}, "notes_on_the_results": {"notes": ["Of the 8.31 that the ions add to the mean permittivity, 2.30 comes from the vibration at 484 cm⁻¹ (kinetic energy 78% O and 19% Mn), 1.11 from that at 330 cm⁻¹ (54% O, 24% Mg, 11% Sn and 11% Mn) and 1.04 from that at 289 cm⁻¹ (69% Mg and 31% O). The lowest vibration that adds 0.1 or more is at 157 cm⁻¹ (50% Mn, 26% O and 17% Sn), and adds 0.83. The polar vibrations' mean frequency, weighted by what each adds and taken over inverse squares, is 290 cm⁻¹.", "The lowest optical vibration's kinetic energy is 50% Mn, 26% O and 17% Sn, and the highest one's 100% O.", "Where the gap without exact exchange is narrow or closed, as it is here, HSE06's electronic permittivity can be far off.", "For comparison, the crystal was relaxed again and calculated wholly in PBEsol, with a U of 3.9 eV on Mn. Its volume there is 0.5% larger. Its gap on the k-mesh is then 0.74 eV. That gives a mean electronic permittivity of 8.58 and a static one of 16.9, with the lowest vibration at 151 cm⁻¹. That relaxation, and any run in PBEsol with phonons or Berry phases, count in this record's times, but not in its values."]}, "run_times": {"this_property": ["r²SCAN+U finite-difference Γ-point phonons with their ground state (10 atoms, 6×6×6 k-mesh, spin-polarised): 2.4 min on 16 vCPUs (AMD EPYC).", "r²SCAN+U single point with Berry-phase polarisation (10 atoms, 7×7×7 k-mesh, spin-polarised): 29 s on 4 vCPUs (AMD EPYC).", "r²SCAN+U single point with Berry-phase polarisation, 20 runs (10 atoms, 7×7×7 k-mesh, spin-polarised): 22 to 38 s each on 16 vCPUs, summing to 8.8 min.", "HSE06 single point (10 atoms, 98 k-points, spin-polarised): 31 s on 16 vCPUs (AMD EPYC).", "HSE06 DFPT permittivity and Born charges with their ground state (10 atoms, 98 k-points, further k-points of its own for the field's response, spin-polarised): 3.0 min on 32 vCPUs (AMD EPYC).", "PBEsol+U single point, 3 runs (10 atoms, spin-polarised): from 8 s (98 k-points) to 28 s (8×8×8 k-mesh) on 4 vCPUs (AMD EPYC), summing to 58 s.", "PBEsol+U relaxation (10 atoms, 196 k-points, spin-polarised, 6 steps): 14 s on 16 vCPUs (AMD EPYC).", "PBEsol+U single point with band energies (10 atoms, 7×7×7 k-mesh, bands at 249 k-points, spin-polarised): 18 s on 16 vCPUs (AMD EPYC).", "PBEsol+U single point with band energies, 2 runs (10 atoms, 7×7×7 k-mesh, spin-polarised): 19 s (bands at 15 k-points) and 24 s (bands at 38 k-points) on 4 vCPUs (AMD EPYC).", "PBEsol+U DFPT Γ-point phonons, permittivity and Born charges with their ground state (10 atoms, 7×7×7 k-mesh, further k-points of its own for the field's response, spin-polarised): 2.9 min on 16 vCPUs (Intel Xeon).", "Together these used 5.8 vCPU-hours."]}}